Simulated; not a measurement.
{"formula": "Ba2CaZn", "space_group": "P4/mmm", "property": "optical response and colour of a metal", "method": {"name": "r²SCAN", "program": "dft", "known_error": "In our tests on 21 metals, its reflectance near 633 nm missed the measured one by 4 percentage points in the median, but by 19 to 28 in copper, TiN and AuAl₂, and in an earlier test by 38 in VN."}, "notes": ["The spectrum is that of independent particles, without local fields or spin–orbit coupling. The free electrons' damping isn't calculated, but taken as 0.1 eV. The transitions between bands are smeared by 0.1 eV, and their lifetimes, which would smooth peaks and dips, are left out.", "A reflectance is a flat surface's at normal incidence, and the colour is that of its mirror reflection in daylight. They and ε are means over polarisations. The film is free-standing and has that mean ε, and the sunlight is AM1.5G. The sphere is far smaller than the wavelength, and a value for a range is a mean over photon energy.", "These are the figures of the magnetic order that is given, and can change much with that order. The plasma energy and colour can be far off if the moments are false.", "The lowest plasmon is taken as the first energy at which ε₁ rises through zero with an ε₂ under 2, or under 5 if that zero is sharp. The strongest peak of energy loss can lie far higher."], "caution": "The crystal's structure or ground state is in some doubt; see the notes after the results.", "structure": {"cell": {"a": 4.124, "c": 10.277}, "sites": [["Ba", "2g", 0, 0, 0.3132], ["Ca", "1c", 0.5, 0.5, 0], ["Zn", "1d", 0.5, 0.5, 0.5]], "relaxed_in": "r²SCAN", "starting_structure": "a calculated one from the Alexandria database"}, "values": {"unscreened_plasma_energy_of_free_electrons_eV": 3.13, "least_unscreened_plasma_energy_over_polarisations_eV": 2.92, "polarisation_of_plasmon_and_onset": "none, as they are those of the mean ε", "lowest_plasmon_eV": 7.69, "interband_onset_eV": null, "reflectance_percent": {"450 nm": 54, "550 nm": 55, "633 nm": 65, "650 nm": 66}, "permittivity_at_633_nm": {"ε1": -7.9, "ε2": 7.7}, "interband_ε2": {"0.5 eV": 45, "0.75 eV": 36, "1 eV": 25, "1.25 eV": 18, "1.5 eV": 16, "2 eV": 7.1, "3 eV": 3.6, "5 eV": 2.9}, "plasmonic_quality_−ε1/ε2_at_633_nm": 1.0, "colour_CIELAB": {"L*": 80, "a*": 7, "b*": 4, "C*": 8}, "sunlight_absorbed_by_an_opaque_piece_percent": 39, "daylight_through_a_10_nm_film_percent": 51, "width_of_hyperbolic_range_eV": 0.0, "absorption_of_a_small_sphere_in_water_um2_per_um3": {"400 to 700 nm": 47, "700 to 1350 nm": 7.5}, "mean_interband_ε2_from_800_to_2500_nm": 27}, "ground_state": {"method": "r²SCAN", "program": "dft", "energy_above_hull_meV_per_atom": 34, "magnetic_order": "ferromagnetic", "kind_of_order_is_decided_in_this_method": false}, "notes_on_the_results": {"notes": ["The free electrons' plasma energy is 3.13 eV (3.2 across c and 2.9 along c). The mean ε₁ first rises through zero at 3.69 eV, but with an ε₂ of 2.4 that is too damped to count as a plasmon. With such a loss a zero counts only if its width is under a fifth of its energy, and this one's width is 0.79 eV. The lowest zero that is sharp, or has little loss, is the plasmon at 7.69 eV. By axis, the lowest plasmons are: 7.34 eV (a zero at 3.71 eV is too damped) across c and 3.66 eV along c.", "Up to 8 eV, the mean ε₂ of the transitions between bands has local peaks of 4.4 at 4.2 eV and 0.71 at 7.5 eV. It is already over 1 at 0.3 eV, the lowest energy that is looked at, so no onset is given. A clear window, in which it stays under 1 just above the plasmon, is looked for only where the plasmon lies under 5 eV.", "At 633 nm, depending on the polarisation, it reflects 66% across c and 63% along c, a contrast of 3 points.", "Between 0.5 and 5 eV, a small sphere of it in water absorbs with its most prominent peak at 3.24 eV, where its cross-section for each volume is 100 μm² per μm³ and ε is −2.4 + 3.0i for the polarisation that absorbs most. By 5 eV that cross-section has risen further, to 136. The sphere's plasmon needs ε₁ near −3.5 and a small ε₂.", "From 4.08 eV to 4.24 eV, ε₁ is negative for one polarisation and positive for another, and that is the widest of several such stretches. But to count as hyperbolic it has to be larger in size than ε₂ in both, and no such range is 0.05 eV wide. Within that stretch it comes nearest at 4.17 eV, where ε is −0.40 + 4.2i across c and 0.46 + 4.6i along c.", "The remaining notes are on the crystal's structure and ground state.", "The magnetic order is undecided, since the lowest states are too close to rank with confidence. DFT often gives a metal weak moments that the real one lacks, so this one's may not be real."]}, "run_times": {"this_property": ["r²SCAN single point with independent-particle optics (4 atoms, 1,280 k-points, 320-point k-mesh for the optics, 83 bands, k·p interpolation between the k-points, spin-polarised): 2.4 min on 4 vCPUs (AMD EPYC)."]}}